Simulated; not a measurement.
{"formula": "KPt5", "space_group": "P6/mmm", "property": "orbital make-up of the electronic states", "method": {"name": "r²SCAN, with Löwdin's projections of the states", "program": "our DFT code", "known_error": "In our tests on 61 crystals, our DFT code and VASP agreed within 0.05 eV on a centre and 1 point on a share nine times in ten, but another choice of orbitals often changes a share by 10 to 60% of itself, and typically moves a centre by 0.1 eV, or by 0.3 for an early metal's d and 0.7 for a metal's p."}, "notes": ["Our DFT code projects the states on free atoms' orbitals, made orthogonal by Löwdin's method, and our own script averages over energy, so counts and shares are approximate.", "A shell's centre is the mean energy of the middle 80% of its filled states, over all its element's atoms, and its marks are the means around their 10% and 90% points. Its count includes its share of the bonds, so a formally empty shell has one too.", "Energies are from the Fermi level, and states are counted down to −12 eV, or −17 for K 3p. A shell may have gaps between its marks, so its centre is a mean and needn't be a level. Weight in a distant band can pull a mark far out, and the centre too.", "Densities of states are of both spins, and are converged to about 5%, except beside narrow peaks and in dips. Those at the Fermi level are averaged over about 0.1 eV, so beside a steep edge they take in its tail.", "The empty d shell of K isn't projected on, though those of Ca, Sr and Ba are. So the other atoms' figures take in part of that weight, and can read up to about a fifth higher than they would beside one of those three.", "The rest of the states lies in shells that aren't named, such as most elements' outer s, or in no orbital, as between the atoms. Most metals' empty p shells aren't projected on, so their neighbours' counts and shares take in part of that weight.", "These states are calculated without spin–orbit coupling, which would split Pt 5d."], "values": {"filled_shells": {"K 3p": {"electrons_per_atom": 6.0, "centre_eV": -13.03, "lower_mark_eV": -13.1, "upper_mark_eV": -12.9}, "Pt 5d": {"electrons_per_atom": 8.9, "centre_eV": -2.9, "lower_mark_eV": -5.4, "upper_mark_eV": -0.7}}, "states_at_the_fermi_level_per_eV_per_atom": 0.79, "mean_states_per_eV_per_atom_in_ranges_from_the_fermi_level": {"−1.5 to 0 eV": 1.49, "−0.3 to 0 eV": 0.88, "0 to 0.3 eV": 0.56, "0 to 1.5 eV": 0.48}, "shares_at_the_fermi_level_percent": {"Pt 5d": 84, "the rest": 16}, "states_at_the_fermi_level_per_eV_per_atom_of_its_element": {"Pt 5d": 0.8}}, "structure": {"cell": {"a": 5.471, "c": 4.305}, "sites": [["K", "1a", 0, 0, 0], ["Pt", "2c", "1/3", "2/3", 0], ["Pt", "3g", 0.5, 0, 0.5]], "relaxed_in": "r²SCAN", "starting_structure": "a calculated one from the Open Quantum Materials Database"}, "ground_state": {"method": "r²SCAN", "program": "our DFT code", "energy_above_hull_meV_per_atom": 32, "magnetic_order": "none"}, "notes_on_the_results": {"notes": ["Within 1.5 eV of the Fermi level the density of states, per eV and atom and averaged over about 0.1 eV, is highest (2.39) at −1.35 eV. It stays above half of that from −1.98 to −0.53 eV, which reaches beyond those 1.5 eV. Within 1.5 eV of the Fermi level it is lowest (0.18) at the upper end of that range."]}, "run_times": {"this_property": ["Our DFT code, r²SCAN single point with density of states (6 atoms, 8×8×8 k-mesh, 2,940-point k-mesh for the density of states): 44 s on 4 vCPUs (Intel Xeon)."]}}